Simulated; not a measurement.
{"formula": "Sm2Ru3Sn5", "space_group": "I-43m", "property": "relaxed structure and formation energy", "method": {"name": "r²SCAN", "program": "our DFT code", "known_error": "On compounds of trivalent lanthanides with 4f in the core in our tests, it missed measured volumes by 1.5% and five formation enthalpies by 0.1 eV per atom on average. Its competing phases and elements may have used any of our builds. Put on one zero, their energies agreed within 0.13 meV per atom in nine of ten, but about one magnetic run in fifty ended in another state."}, "notes": ["A learned potential took the relaxation's first steps, and DFT finished it. No distortion of lower symmetry was looked for, except any that an order of spins or orbitals brings, so the crystal may be unstable against one.", "The values with spin–orbit coupling rest on a further run, with no atom moved and the spins started along c. All the others leave it out. The coupling's change in the states at the Fermi level is from a coarse mesh of k-points, which in our tests left it up to 0.06 per eV per atom off.", "The hull is built from a list of measured and predicted phases of these elements, in the same method. Most of those were relaxed by a learned potential and then loosely by DFT, which in a few left the potential's cell as it was.", "The states at the Fermi level are averaged over about 0.1 eV.", "A label such as Sn1 counts that element's sites, in the structure's order.", "Sm is calculated as trivalent, with its 4f electrons held in the core, so their moment and levels are left out. Its PAW file is pslibrary's, regenerated with an added f projector that was set by agreement with VASP.", "Holding 4f in the core leaves false steps in formation energy from one lanthanide to the next. The energy above the hull mostly cancels these steps. r²SCAN puts grey tin, the reference for Sn, about 0.1 eV per atom too far below white tin, the metal (against the real difference in Mehl et al., arXiv:2010.07168). So a metal's formation energy can be about 0.1 eV too high for each Sn atom, as our fit to measured intermetallics also finds, with a wide scatter. That changes its energy above the hull only where elemental Sn is a competing phase. A frozen 4f shell overstates the lanthanides' contraction.", "Its values with spin–orbit coupling are our DFT code's without it, plus the changes that VASP finds in r²SCAN, since our DFT code can't add it with our PAW files that hold 4f electrons in the core."], "caution": "Some of these results are doubtful; see the notes after them.", "structure": {"cell": {"a": 9.502}, "sites": [["Sm", "8c", 0.1999, 0.1999, 0.1999], ["Ru", "12e", 0.3497, 0, 0], ["Sn", "8c", 0.3841, 0.3841, 0.3841], ["Sn", "12d", 0.25, 0.5, 0]], "relaxed_in": "r²SCAN", "before_relaxation": {"source": "a calculated one from the Open Quantum Materials Database", "space_group": "I-43m", "cell": {"a": 9.55}, "sites": [["Sm", "8c", 0.1994, 0.1994, 0.1994], ["Ru", "12e", 0.3495, 0, 0], ["Sn", "8c", 0.3834, 0.3834, 0.3834], ["Sn", "12d", 0.25, 0.5, 0]]}}, "values": {"formation_energy_eV_per_atom": -0.488, "energy_above_hull_meV_per_atom": 7, "band_gap_eV": 0.0, "states_at_fermi_level_per_eV_per_atom": 0.79, "unenhanced_sommerfeld_coefficient_mJ_per_K2_per_mol_of_atoms": 1.86, "density_g_per_cm3": 9.27, "volume_Å3_per_atom": 21.45, "magnetic_order_without_4f_moments": "ferromagnetic", "kind_of_order_is_decided_in_this_method": false, "net_moment_without_4f_moments_μB_per_formula_unit": 0.38, "formation_energy_with_spin_orbit_eV_per_atom": -0.487, "band_gap_with_spin_orbit_eV": 0.0, "states_at_fermi_level_with_spin_orbit_per_eV_per_atom": 0.84, "dimensions_of_bonding": 3, "is_polar": false, "nearest_neighbours_Å": {"Ru–Sn": 2.71, "Sm–Sn": 3.03}, "neighbours": {"Sm": "10 Sn (1 at 3.03, 3 at 3.21 and 6 at 3.46 Å) and 3 Ru at 3.04 Å", "Ru": "6 Sn (2 at 2.71 and 4 at 2.77 Å), 1 Ru at 2.86 Å and 2 Sm at 3.04 Å", "Sn1": "3 Ru at 2.71 Å, 4 Sm (1 at 3.03 and 3 at 3.21 Å) and 3 Sn at 3.11 Å", "Sn2": "4 Ru at 2.77 Å, 4 Sn at 3.36 Å and 4 Sm at 3.46 Å"}, "lowest_mixture_of_other_formulas": [{"formula": "SmRuSn2", "space_group": "Cmcm", "share_of_atoms": 0.7, "formation_energy_eV_per_atom": -0.571, "structure_is_from": "OQMD"}, {"formula": "SmRu4Sn6", "space_group": "I-42m", "share_of_atoms": 0.275, "formation_energy_eV_per_atom": -0.344, "structure_is_from": "the Materials Project"}, {"formula": "Ru", "share_of_atoms": 0.025}], "energy_above_that_mixture_meV_per_atom": 7}, "notes_on_the_results": {"notes": ["The formation energy is relative to rhombohedral Sm, hcp Ru and grey Sn.", "Learned potentials relaxed some other structures of this formula and put them higher, and DFT didn't calculate them, so one may still be lower. The nearest is in space group Ibam, and is estimated to lie about 20 meV per atom higher.", "The relaxed crystal is itself among the listed phases, one from OQMD.", "The magnetic order is undecided, since the lowest states are too close to rank with confidence. DFT often gives a metal weak moments, outside its 4f shells, that the real one lacks, so this one's may not be real. In the real crystal, ordered 4f spins can induce such weak moments, and set their order."]}, "run_times": {"relaxation_and_ground_state": ["The learned potential PET-OMat, first guess at the structure, which DFT may not use (20 atoms): 8 s on 4 vCPUs (AMD EPYC).", "Our DFT code, r²SCAN single point, 6 runs (20 atoms): from 19 s (5×5×5 k-mesh, light settings) to 41 s (108 k-points, spin-polarised, light settings) on 4 vCPUs (AMD EPYC), summing to 3.2 min.", "Our DFT code, r²SCAN single point, 6 runs (spin-polarised): from 25 s (20 atoms, 5×5×5 k-mesh, light settings) to 71 s (40 atoms, 54 k-points, light settings) on 16 vCPUs (AMD EPYC), summing to 4.5 min.", "Our DFT code, r²SCAN relaxation (20 atoms, 5×5×5 k-mesh, spin-polarised, 5 steps): 31 s on 16 vCPUs (AMD EPYC).", "Our DFT code, r²SCAN single point with band energies (20 atoms, 6×6×6 k-mesh, bands at 29 k-points, spin-polarised): 47 s on 16 vCPUs (AMD EPYC)."]}}